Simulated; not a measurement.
{"formula": "Ti2Rh2SbAs", "space_group": "Pm", "property": "point defect", "of": {"defect": "N on As's site", "site": ["As", "1a", 0.2455, 0, 0.2447]}, "method": {"name": "DD-RSH-CAM supercell at one k-point, with the atoms held where r²SCAN left them after a search in PBEsol, and corrected for its size", "program": "Our DFT code for the hybrid's energies, with VASP 6.6.1 for the search and the defect's orbitals, our DFT code for the band gap and the permittivities, and pydefect 0.10.1 for the correction", "known_error": "This sort of defect wasn't checked systematically, but donors' levels deeper than 0.1 eV were 0.4 eV from measured ones on average, and anion vacancies' 0.2 eV. Those checks against measurement, and any on this hybrid's levels in the notes, took its energies from VASP, and weren't repeated with our DFT code's, which are used here."}, "notes": ["An electron that might trap itself beside it wasn't sought. Only the nearest neighbours are listed, so longer bonds may be left out."], "caution": "Some of these results are doubtful; see the notes after them.", "values": {"host_band_gap_eV": 1.35, "stable_charges": [0, -1, -2, -3, -4], "further_charges_may_be_stable": true, "transition_levels": [{"charges": "0/-1", "above_valence_band_eV": null, "below_conduction_band_eV": null}, {"charges": "-1/-2", "above_valence_band_eV": 0.64, "below_conduction_band_eV": 0.71}, {"charges": "-2/-3", "above_valence_band_eV": 0.74, "below_conduction_band_eV": 0.61}, {"charges": "-3/-4", "above_valence_band_eV": 1.12, "below_conduction_band_eV": 0.23}]}, "structure": {"cell": {"a": 10.365, "b": 4.228, "c": 10.377, "beta": 109.5}, "sites": [["Ti", "1a", 0, 0, 0], ["Ti", "1a", 0.242, 0, 0.7521], ["Ti", "1a", 0.4932, 0, 0.4865], ["Ti", "1a", 0.7484, 0, 0.2462], ["Ti", "1b", 0.1203, 0.5, 0.363], ["Ti", "1b", 0.3678, 0.5, 0.1224], ["Ti", "1b", 0.6268, 0.5, 0.8768], ["Ti", "1b", 0.8684, 0.5, 0.6208], ["Rh", "1a", 0.2417, 0, 0.9986], ["Rh", "1a", 0.4967, 0, 0.7472], ["Rh", "1a", 0.7386, 0, 0.4892], ["Rh", "1a", 0.9984, 0, 0.2416], ["Rh", "1b", 0.1186, 0.5, 0.6287], ["Rh", "1b", 0.3684, 0.5, 0.3623], ["Rh", "1b", 0.6286, 0.5, 0.1279], ["Rh", "1b", 0.8779, 0.5, 0.8781], ["Sb", "1a", 0.4963, 0, 0.9988], ["Sb", "1a", 0.7474, 0, 0.7461], ["Sb", "1a", 0.9955, 0, 0.4949], ["Sb", "1b", 0.3691, 0.5, 0.6189], ["As", "1a", 0.2455, 0, 0.2447], ["As", "1b", 0.1212, 0.5, 0.8745], ["As", "1b", 0.6196, 0.5, 0.3692], ["As", "1b", 0.8733, 0.5, 0.1222]], "relaxed_in": "r²SCAN", "starting_structure": "a calculated one from the Open Quantum Materials Database"}, "ground_state": {"method": "r²SCAN", "program": "our DFT code", "energy_above_hull_meV_per_atom": 18, "magnetic_order": "none"}, "notes_on_the_results": {"notes": ["Charges from +2 to −4 were calculated, in a supercell of 72 atoms whose images lie 10.4 Å apart. There, at one mean-value k-point, away from Γ, VASP relaxed 32 defect structures with PBEsol, and then, with r²SCAN, the best at each charge that the defect held. A relaxation stops, often at its first step in the second functional, once it is predicted to gain under 4 meV more in the first or 8 meV in the second, and that gain is counted. One that runs out of steps may have up to 50 meV left. The size correction (after Kumagai and Oba) uses a static permittivity of 25 to 26 by axis. Of three sites it is on the one that is lowest at a charge of 0, by 0.11 and 0.12 eV in PBEsol. Its other charges were started only there, and on another site its levels may differ. Of the four sites that As has, only three were calculated.", "VASP then ran DD-RSH-CAM on seven of the defect's structures and on the perfect cell, with the atoms held. Those are the states that were stable in r²SCAN or might become so, and the hybrid hasn't tested any other charge. The valence-band top is the perfect cell's highest level, moved by r²SCAN's step from its k-point to the true top, and the gap of 1.4 eV is DD-RSH-CAM's by our DFT code. These values leave out spin–orbit coupling, which narrows the ground state's gap by 0.04 eV. DD-RSH-CAM's share of exact exchange falls from 100% at short range to 6% at long range, which is the inverse of the crystal's electronic permittivity, and is half way between at 0.3 Å. Where a band edge is made of d levels whose shell isn't full, DD-RSH-CAM's gap can be far too wide: by 1 to 3 eV in the monoxides from MnO to NiO (Liu et al., 2020, J. Phys.: Condens. Matter 32, 015502). In our tests it is 0.7 eV too wide in TiO₂, whose shell is empty, and in LiCoO₂, whose cobalt has no moment, it is 6.5 eV where HSE06 gives 4.2. Our DFT code then ran each of VASP's DD-RSH-CAM supercells again, with its own PAW files, starting from VASP's spins, and sought no other spin. The hybrid's energies and forces, the potentials for its size corrections and the perfect cell's levels are all our DFT code's. VASP's runs give only the shapes and heights of the defect's orbitals, which decide whether a state counts, and the atoms' shares of the spin.", "As the Fermi level rises through the gap, the defect's charge goes from 0 to −1, then −2, then −3, then −4. (0/−1) isn't settled: at a charge of 0, a further hole may well be held like the one before it, but this method can't show by how much. (−1/−2) lies 0.64 eV above the valence-band top and 0.71 eV below the conduction-band bottom. (−2/−3) lies 0.74 eV above the valence-band top and 0.61 eV below the conduction-band bottom. (−3/−4) lies 1.12 eV above the valence-band top and 0.23 eV below the conduction-band bottom. It isn't known whether the defect can turn positive.", "Counting from the valence-band top, the study from r²SCAN's energies, in HSE06's gap of 1.5 eV, has (0/−1) at 0.31 eV; (−1/−2) at 0.80 eV; (−2/−3) at 0.93 eV; (−3/−4) at 1.15 eV. That puts (0/−1) 1.19 eV, (−1/−2) 0.70 eV, (−2/−3) 0.56 eV and (−3/−4) 0.35 eV below HSE06's conduction-band bottom.", "At a charge of −1, with one unpaired electron and 67% of the atoms' spin on four Ti, it has 3 Ti at 1.91 to 2.61 Å and 2 Rh at 2.29 to 2.44 Å, where As had 4 Rh at 2.55 Å and 6 Ti at 2.93 to 2.96 Å (of which 3 Ti are now 3.70 to 4.03 Å away and 2 Rh are now 2.85 to 3.82 Å away), and lies 1.2 Å off the site. At a charge of −2, it has 3 Ti at 1.87 to 2.52 Å and 2 Rh at 2.21 to 2.51 Å, where As had 4 Rh at 2.55 Å and 6 Ti at 2.93 to 2.96 Å (of which 3 Ti are now 3.66 to 4.17 Å away and 2 Rh are now 3.01 to 3.86 Å away), and lies 1.3 Å off the site, and one Ti atom has moved 0.8 Å towards the defect's site. At a charge of −3, with one unpaired electron and 42% of the atoms' spin on two Ti, it has 3 Ti at 1.88 to 2.50 Å and 2 Rh at 2.22 to 2.48 Å, where As had 4 Rh at 2.55 Å and 6 Ti at 2.93 to 2.96 Å (of which 3 Ti are now 3.67 to 4.11 Å away and 2 Rh are now 3.08 to 3.90 Å away), and lies 1.3 Å off the site, and one Ti atom has moved 0.8 Å towards the defect's site. At a charge of −4, it has 3 Ti at 1.95 to 2.26 Å and 2 Rh at 2.33 Å, where As had 4 Rh at 2.55 Å and 6 Ti at 2.93 to 2.96 Å (of which 3 Ti are now 3.74 to 4.06 Å away and 2 Rh are now 3.13 to 3.96 Å away), and lies 1.4 Å off the site, and one Ti atom has moved 0.7 Å towards the defect's site.", "At a charge of −1, DD-RSH-CAM leaves a force of 0.7 eV/Å, net of any in the perfect cell, on an atom, so that state might gain up to some tenths of an eV by relaxing.", "That near the conduction-band bottom, and at so high a charge, (−3/−4) may not lie in the gap at all, given the error of the correction for the cell's size.", "These further numbers aren't settled. By DD-RSH-CAM's own states, at +2, +1, 0, −1, −2, −3 and −4, (0/−1) lies 0.37 eV inside the valence band.", "In r²SCAN another spin lay about as low at a charge of −2. The hybrid wasn't run with that spin, so such a charge may be more stable than it seems here.", "The charge −2 is stable by only 0.05 eV, which is within this method's error, so it may not be stable at all.", "The remaining notes are on the crystal's structure and ground state.", "Without spin–orbit coupling, a narrow gap in r²SCAN of a compound of Sb, Te, Hg or Tl can be too wide as well as too narrow."]}, "run_times": {"this_property": ["Our DFT code, r²SCAN DFPT permittivity and Born charges with their ground state (24 atoms, 60 k-points, further k-points of its own for the field's response): 6.3 min on 16 vCPUs (Intel Xeon).", "Our DFT code, RPA@r²SCAN dielectric matrix at one q-point with its ground state (24 atoms, 2 k-points, 1,788 empty bands, 150 eV screening cutoff): 80 s on 16 vCPUs (Intel Xeon).", "Our DFT code, DD-RSH-CAM single point (24 atoms, 48 k-points): 6.1 min on 32 vCPUs (Intel Xeon).", "Our DFT code, DD-RSH-CAM's screened stand-in single point with band energies (24 atoms, 48 k-points, bands at 3 k-points): 8.3 min on 32 vCPUs (Intel Xeon).", "Our DFT code, r²SCAN single point (24 atoms, 24 k-points): 48 s on 4 vCPUs (Intel Xeon).", "Our DFT code, HSE06 single point with band energies (24 atoms, 48 k-points, bands at 3 k-points): 10 min on 32 vCPUs (Intel Xeon).", "Our DFT code, r²SCAN single point with band energies (24 atoms, 48 k-points, bands at 4 k-points): 10 s on 16 vCPUs (AMD EPYC).", "Our DFT code, r²SCAN DFPT Γ-point phonons, permittivity and Born charges with their ground state (24 atoms, 60 k-points, further k-points of its own for the field's response): 14 min on 16 vCPUs (Intel Xeon).", "pydefect, finite-size charge corrections, 45 runs: 2 to 4 s each on 4 vCPUs, summing to 1.7 min.", "Our DFT code, DD-RSH-CAM single point of a supercell, 8 runs (72 atoms, 1 k-point): from 6.6 min to 40 min (spin-polarised) on 4 vCPUs (Intel Xeon), summing to 2.2 h.", "Its runs, timed or not, include those on the perfect crystal, and the semilocal search for the defect's structures."]}}